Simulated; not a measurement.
{"title": "HCl turning OH into H₂O, on hydroxylated α-Al₂O₃(0001), with 5.1 terminal OH and 5.1 bridging OH per nm²", "sort": "an anion's removal by an acid", "process": "chemical etching, by neutral molecules or atoms in a vacuum, with no ions, light or solvent", "equation": "*Al + *OH + HCl(g) → *Al–Cl + H₂O(g)", "notation": "A star marks an atom that is bound to the rest of the solid, a dot a dangling bond, and (g) one molecule or atom in the gas.", "surface": "hydroxylated α-Al₂O₃(0001), with 5.1 terminal OH and 5.1 bridging OH per nm².", "molecules": ["HCl, hydrogen chloride"], "series": [{"series": "A molecule parts over two of the surface's atoms (the proton's relay: none; the surface: hydroxylated α-Al₂O₃(0001), with 5.1 terminal OH and 5.1 bridging OH per nm²; the atoms to which its halves are drawn: Al and OH)", "what_changes": "the etchant", "here": "HCl"}, {"series": "A molecule parts over two of the surface's atoms (the etchant: HCl; the surface: hydroxylated α-Al₂O₃(0001), with 5.1 terminal OH and 5.1 bridging OH per nm²; the atoms to which its halves are drawn: Al and OH)", "what_changes": "the proton's relay", "here": "none"}, {"series": "A molecule parts over two of the surface's atoms (the etchant: HCl; the proton's relay: none; the atoms to which its halves are drawn: a cation and OH)", "what_changes": "the surface and its site", "here": "hydroxylated α-Al₂O₃(0001), with 5.1 terminal OH and 5.1 bridging OH per nm²; Al and OH"}], "method": {"slab": "The slab was cut from the bulk crystal, with 4 Al–O₃–Al layers, of which the lowest is held. Water was split on it, at places that were sought with the learned potential PET-MAD and ranked in r²SCAN+rVV10. Its back has the same ending, which is held too. For this record DFT relaxed all but the 56 held atoms of the slab's 182 (Al₅₆H₂₈O₉₈), in a periodic cell of 12.58 by 12.58 Å at 120° (1.37 nm²) that is 27.5 Å high. The cell's sides and the held atoms' places were set beforehand, with our DFT code, another plane-wave PAW code.", "dft": "Plane-wave PAW DFT in VASP 6.6.1, with a cutoff of 500 eV, the Γ point alone, Gaussian smearing of 0.01 eV and a dipole correction. Each gas is one molecule in a box, at the same cutoff. The PAW datasets are VASP's Al, Cl_h, H_GW and O_GW_new, whose projectors are applied in real space on slabs. Structures were converged on r²SCAN+rVV10's own forces, to 0.03 eV/Å unless a doubt says otherwise, by our optimiser, in which a learned potential only chooses the next point. Each energy is then a single point from a fresh start, with its total moment held at a whole number. Where a closed shell on a slab had orbitals that polarise easily, or a narrow gap, a start with opposed moments was tried too, and a triplet if that won, if the gap was narrow or, in r²SCAN+rVV10, if one atom had filled and empty levels close together. A molecule with a small gap was tried at other total moments. Other methods began from r²SCAN+rVV10's moments, and on a slab kept an open shell's total. The lowest state is given, and that search can miss a lower one. The values in HSE06-D3(BJ), rev-vdW-DF2 and RPBE are such single points on r²SCAN+rVV10's structures, and not those methods' own minima or saddles. RPBE has no dispersion term, so can put a state that dispersion binds, as it does a large adsorbed molecule, far too high. The values on a finer k-mesh are single points on the same structures. Short launches in RPBE start each run, seed its spins, and print the charges of r²SCAN+rVV10's orbitals, which they then hold still. Their energies and forces, of which VASP can warn, aren't used. HSE06's exact exchange is on VASP's coarser grid (PRECFOCK = Fast), which by an estimate puts about 1% of such cases off by 0.02 to 0.05 eV, or over 10% of a small value.", "search": "Paths were searched with the potential PET-MAD (PET-MAD-S 1.6, learned from r²SCAN without spin), with D3(BJ) added. From 1 choice of reacting atoms it relaxed 179 poses with the bonds half made, tried to climb from 26 of them to saddles, and drove the bonds from 16 other starts, and found 20 paths, repeats included. 4 of the lowest paths were then tried in DFT. The record gives one that runs downhill from the gas if there is one, and otherwise the lowest, preferring those without side reactions. Each saddle has a negative curvature in DFT, and was followed down on both sides. A lower path, or another reaction altogether, may exist. Any barrier between the gas and the path's start wasn't searched for in DFT. Beside those counts, a second search from 40 new starts, with another learned potential, offered DFT one further path. The lowest product was also sought by a second search, from new starts.", "zero_point_terms": "They are harmonic, from the vibrations of 9 atoms at and around the reacting bonds, with all the others held. DFT's are from central differences of 0.03 Å, which soften the turning of an X–H, so that a free H₂'s or HF's reads up to about 200i cm⁻¹. "}, "known_errors": ["This sort of step hasn't been checked against measurements. Where 17 saddles from the same search were set against experiments, mostly for small molecules on silicon and metals, r²SCAN+rVV10's energy from the gas was off by 0.38 eV on average (70% of their mean size), and too low in 16. These checks, and any counts of repeated searches, are from calculations in our DFT code, another code. The quickest 26 of 28 steps that were searched afresh in both codes had the same sort of outcome, though in one a search found only a part of the path. Their r²SCAN+rVV10 barriers and other energies differed by a mean 0.018 eV (under 2%), and by at most 0.05 eV but for two reaction energies (0.13 and 0.28 eV), whose searches probably found different products. The other 2 weren't compared.", "In a random 44 steps with a whole barrier, a harder search from another seed moved that by a mean 0.04 eV (3%), and lowered no highest saddle by over 0.05 eV, but in two it found only a barrier 0.3 or 0.5 eV (5 or 48%) higher. Of eight with a partial or stray path, it lowered one by 1.05 eV (75% of those barriers' mean). Of 11 with no barrier, it gave a saddle in one. ", "Energies are electronic ones, extrapolated to no smearing, with no zero-point, thermal or entropy terms and no spin–orbit coupling. They hold for this slab and coverage, and the slab's size wasn't varied for this case."], "doubts": ["Some of these results are doubtful; see the notes after them."], "reacting_bonds": {"mechanism_searched": "The molecule's Cl goes to Al. Its H goes to OH, which leaves as H₂O.", "site_and_mechanism": "over two bonded atoms", "bonds_to_form": ["Al155–Cl183", "O170–H184"], "bonds_to_break": ["Cl183–H184"], "bonds_free_to_break_or_stay": ["O170–Al155"]}, "outcome": "One saddle was found on the path. The step's largest rise is from the path's end to the products apart.", "values": [{"quantity": "barrier, for a later part of the step", "definition": "The energy of the saddle less that of the path's start.", "eV": {"r²SCAN+rVV10": 0.05, "HSE06-D3(BJ)": 0.05, "rev-vdW-DF2": 0.05, "RPBE": 0.05, "r²SCAN+rVV10 on a finer k-mesh": 0.05}, "agreement": "The slab's 3 methods with dispersion span 0.00 eV.", "zero_point_term_to_add_eV": {"r²SCAN+rVV10": 0.03}}, {"quantity": "saddle's energy from the gas, for a later part of the step", "definition": "The energy of the saddle less that of the reactants apart. It's negative where the saddle lies below the gas's level.", "eV": {"r²SCAN+rVV10": -0.75, "HSE06-D3(BJ)": -0.73, "rev-vdW-DF2": -0.69, "RPBE": -0.1, "r²SCAN+rVV10 on a finer k-mesh": -0.75}, "agreement": "The slab's 3 methods with dispersion agree on the sign, and span 0.06 eV, or 8% of r²SCAN+rVV10's value. RPBE, without dispersion, has the same sign as r²SCAN+rVV10.", "zero_point_term_to_add_eV": {"r²SCAN+rVV10": 0.14}}, {"quantity": "reverse barrier, for a part of the step", "definition": "The energy of the saddle less that of the path's end.", "eV": {"r²SCAN+rVV10": 0.45, "HSE06-D3(BJ)": 0.43, "rev-vdW-DF2": 0.4, "RPBE": 0.32, "r²SCAN+rVV10 on a finer k-mesh": 0.45}, "agreement": "The slab's 3 methods with dispersion span 0.05 eV, or 11% of r²SCAN+rVV10's value.", "zero_point_term_to_add_eV": {"r²SCAN+rVV10": -0.04}}, {"quantity": "largest rise", "definition": "Each method's own largest rise from one state to a later one, between the reactants and the products, among the states that it calculated. In r²SCAN+rVV10 it's from the path's end to the products apart.", "eV": {"r²SCAN+rVV10": 0.87, "HSE06-D3(BJ)": 0.73, "rev-vdW-DF2": 0.78, "RPBE": 0.13, "r²SCAN+rVV10 on a finer k-mesh": 0.87}, "agreement": "The slab's 3 methods with dispersion span 0.14 eV, or 16% of r²SCAN+rVV10's value.", "zero_point_term_to_add_eV": {"r²SCAN+rVV10": -0.12}}, {"quantity": "reaction energy", "definition": "The energy of the products apart less that of the reactants apart. It's negative where the step releases energy. The surface after was relaxed from this path's end, and may not be in its lowest form.", "eV": {"r²SCAN+rVV10": -0.33, "HSE06-D3(BJ)": -0.42, "rev-vdW-DF2": -0.31, "RPBE": -0.28, "r²SCAN+rVV10 on a finer k-mesh": -0.33}, "agreement": "The slab's 3 methods with dispersion agree on the sign, and span 0.11 eV, or 33% of r²SCAN+rVV10's value. RPBE, without dispersion, has the same sign as r²SCAN+rVV10.", "zero_point_term_to_add_eV": {"r²SCAN+rVV10": 0.06}}, {"quantity": "reaction energy before anything leaves", "definition": "The energy of the path's end less that of the reactants apart.", "eV": {"r²SCAN+rVV10": -1.2, "HSE06-D3(BJ)": -1.16, "rev-vdW-DF2": -1.09, "RPBE": -0.42, "r²SCAN+rVV10 on a finer k-mesh": -1.2}, "agreement": "The slab's 3 methods with dispersion agree on the sign, and span 0.11 eV, or 9% of r²SCAN+rVV10's value. RPBE, without dispersion, has the same sign as r²SCAN+rVV10.", "zero_point_term_to_add_eV": {"r²SCAN+rVV10": 0.18}}, {"quantity": "desorption energy of what leaves", "definition": "The energy of the products apart less that of the path's end. It includes the surface's relaxation afterwards, and no barrier to it was searched for.", "eV": {"r²SCAN+rVV10": 0.87, "HSE06-D3(BJ)": 0.73, "rev-vdW-DF2": 0.78, "RPBE": 0.13, "r²SCAN+rVV10 on a finer k-mesh": 0.87}, "agreement": "The slab's 3 methods with dispersion agree on the sign, and span 0.14 eV, or 16% of r²SCAN+rVV10's value. RPBE, without dispersion, has the same sign as r²SCAN+rVV10.", "zero_point_term_to_add_eV": {"r²SCAN+rVV10": -0.12}}], "rate_constants": {"about": "log₁₀ of rates in s⁻¹ over one saddle at one site, by harmonic transition-state theory. Each takes its method's energies, and r²SCAN+rVV10's quantum vibrations of the atoms that the zero-point terms cover, with those under 50 cm⁻¹ raised to that. The spread is that of the methods with dispersion. It isn't the whole error, since tunnelling, other paths, anharmonic motion and the other atoms' entropy are left out. None is given where a barrier is too low for the theory, or from a molecule that the method binds by under 3kT. They haven't been checked against measurements, and aren't rates of growth or etching.", "tables": [{"of": "From the path's start over the saddle. The molecule can desorb instead, so this doesn't rank gases by how readily they react. That saddle is only a later part's, and an earlier one may lie higher. The products lie above this saddle, so the whole step can be far slower.", "rates": [{"celsius": 25, "log10_per_second": {"r²SCAN+rVV10": 10.9, "HSE06-D3(BJ)": 11.0, "rev-vdW-DF2": 10.9, "RPBE": null}, "spread_in_decades": 0.1}, {"celsius": 250, "log10_per_second": {"r²SCAN+rVV10": 11.6, "HSE06-D3(BJ)": 11.6, "rev-vdW-DF2": 11.6, "RPBE": null}, "spread_in_decades": 0.0}, {"celsius": 600, "log10_per_second": {"r²SCAN+rVV10": 11.9, "HSE06-D3(BJ)": 11.9, "rev-vdW-DF2": 11.9, "RPBE": null}, "spread_in_decades": 0.0}]}, {"of": "Backwards from the path's end over the saddle. The molecule can desorb instead, so this doesn't rank gases by how readily they react. That saddle is only a later part's, and an earlier one may lie higher.", "rates": [{"celsius": 25, "log10_per_second": {"r²SCAN+rVV10": 5.8, "HSE06-D3(BJ)": 6.0, "rev-vdW-DF2": 6.6, "RPBE": null}, "spread_in_decades": 0.8}, {"celsius": 250, "log10_per_second": {"r²SCAN+rVV10": 8.8, "HSE06-D3(BJ)": 8.9, "rev-vdW-DF2": 9.2, "RPBE": null}, "spread_in_decades": 0.4}, {"celsius": 600, "log10_per_second": {"r²SCAN+rVV10": 10.3, "HSE06-D3(BJ)": 10.4, "rev-vdW-DF2": 10.6, "RPBE": null}, "spread_in_decades": 0.3}]}]}, "notes": ["A separate search over sites and conformers found no product of this equation alone that lies more than 0.05 eV below this path's."], "states": {"about": "All of these are r²SCAN+rVV10's, unless a key names another method. An atom's number is its place in the cell, and a bonded neighbour is any atom within about 1.3 times the sum of the covalent radii, which at a saddle can be a mere contact. Energies count from the surface before the step, with any arriving gas far away. An imaginary wavenumber is from DFT's curvature along a direction that the optimiser's model gave, so its size is roughly a lower limit. Stiff vibrations are the harmonic ones above 1300 cm⁻¹, of the atoms around the reacting bonds alone. A slab's gap and edges are those of the whole thin slab at its k-points, surface states and underside included, so they aren't the material's own. Where a molecule has no bound empty level, its LUMO is a state of its box. The dipole is the whole cell's, and is positive where its positive end is on top. Bader's charges are from VASP's smooth valence density, in basins that critic2 found, and in tests lay up to 0.23 e from those of our DFT code (about 6% of Si's, and 10% of H's). ", "in_order": [{"state": "the surface before the step", "is": "a minimum", "lengths_Å": {"O170–Al155": 1.7}, "stiff_vibrations_per_cm": [3627, 3880], "bonded_neighbours_Å": {"Al155": "O170 1.70, O141 1.74, O136 1.75, O151 1.85", "O170": "H177 0.96, Al155 1.70"}, "bader_charges_e": {"Al155": 2.48, "O170": -1.45}, "gap_eV": {"r²SCAN+rVV10": 5.72, "HSE06-D3(BJ)": 6.73}, "band_edges_from_the_vacuum_eV": {"r²SCAN+rVV10": {"highest_filled": -7.48, "lowest_empty": -1.76}, "HSE06-D3(BJ)": {"highest_filled": -8.36, "lowest_empty": -1.63}}, "dipole_e_Å": -0.02}, {"state": "the arriving gas", "is": "a molecule of HCl", "lengths_Å": {"Cl183–H184": 1.28}, "stiff_vibrations_per_cm": [2979], "bonded_neighbours_Å": {"Cl183": "H184 1.28", "H184": "Cl183 1.28"}, "bader_charges_e": {"Cl183": -0.3, "H184": 0.3}, "homo_lumo_gap_eV": {"r²SCAN+rVV10": 7.79, "HSE06-D3(BJ)": 8.3}}, {"state": "the path's start", "is": "a minimum", "energy_eV": -0.8, "lengths_Å": {"Al155–Cl183": 3.51, "O170–H184": 1.1, "Cl183–H184": 1.69, "O170–Al155": 1.81}, "stiff_vibrations_per_cm": [1490, 1778, 3611, 3743], "bonded_neighbours_Å": {"Al155": "O141 1.71, O136 1.72, O151 1.81, O170 1.81", "O170": "H177 0.97, H184 1.10, Al155 1.81", "Cl183": "H184 1.69", "H184": "O170 1.10, Cl183 1.69"}, "bader_charges_e": {"Al155": 2.48, "O170": -1.4, "Cl183": -0.69, "H184": 0.61, "sum over the atoms from the gas": -0.07}, "gap_eV": {"r²SCAN+rVV10": 5.53, "HSE06-D3(BJ)": 6.34}, "dipole_e_Å": -0.07}, {"state": "the saddle", "is": "a saddle", "energy_eV": -0.75, "lengths_Å": {"Al155–Cl183": 3.06, "O170–H184": 1.04, "Cl183–H184": 1.83, "O170–Al155": 1.85}, "angles_deg": {"H184–Cl183–Al155": 48, "O170–Al155–Cl183": 63, "Cl183–H184–O170": 147, "Al155–O170–H184": 101}, "stiff_vibrations_per_cm": [1493, 2562, 3613, 3657], "bonded_neighbours_Å": {"Al155": "O141 1.72, O136 1.73, O151 1.84, O170 1.85", "O170": "H177 0.97, H184 1.04, Al155 1.85", "Cl183": "none", "H184": "O170 1.04"}, "bader_charges_e": {"Al155": 2.49, "O170": -1.42, "Cl183": -0.72, "H184": 0.67}, "gap_eV": {"r²SCAN+rVV10": 5.47, "HSE06-D3(BJ)": 6.29}, "dipole_e_Å": -0.04}, {"state": "the path's end", "is": "a minimum", "energy_eV": -1.2, "lengths_Å": {"Al155–Cl183": 2.27, "O170–H184": 0.97, "Cl183–H184": 2.39, "O170–Al155": 2.02}, "stiff_vibrations_per_cm": [1615, 3319, 3638, 3726], "bonded_neighbours_Å": {"Al155": "O141 1.75, O136 1.79, O151 1.91, O170 2.02, Cl183 2.27", "O170": "H184 0.97, H177 0.99, Al155 2.02", "Cl183": "Al155 2.27", "H184": "O170 0.97"}, "bader_charges_e": {"Al155": 2.49, "O170": -1.39, "Cl183": -0.79, "H184": 0.67}, "gap_eV": {"r²SCAN+rVV10": 5.42, "HSE06-D3(BJ)": 6.35}, "dipole_e_Å": 0.2}, {"state": "the surface after the step", "is": "a minimum", "lengths_Å": {"Al155–Cl183": 2.11}, "stiff_vibrations_per_cm": [3616], "bonded_neighbours_Å": {"Al155": "O141 1.73, O136 1.74, O151 1.83, Cl183 2.11", "Cl183": "Al155 2.11"}, "bader_charges_e": {"Al155": 2.46, "Cl183": -0.81}, "gap_eV": {"r²SCAN+rVV10": 5.74, "HSE06-D3(BJ)": 6.75}, "band_edges_from_the_vacuum_eV": {"r²SCAN+rVV10": {"highest_filled": -7.71, "lowest_empty": -1.97}, "HSE06-D3(BJ)": {"highest_filled": -8.58, "lowest_empty": -1.82}}, "dipole_e_Å": -0.2}, {"state": "the leaving gas", "is": "a molecule of H₂O", "lengths_Å": {"O170–H184": 0.96}, "stiff_vibrations_per_cm": [1636, 3782, 3885], "bonded_neighbours_Å": {"O170": "H177 0.96, H184 0.96", "H184": "O170 0.96"}, "bader_charges_e": {"O170": -1.24, "H184": 0.62}, "homo_lumo_gap_eV": {"r²SCAN+rVV10": 7.19, "HSE06-D3(BJ)": 7.96}}]}, "structures": {"about": "Positions in Å of the reacting groups and the atoms that hold them, with the vacuum along +z. The minima and saddles are r²SCAN+rVV10's. The slab is periodic in its plane, so two bonded atoms may be printed a cell apart.", "the path's start": "O136 8.77 5.73 15.41; O141 10.59 3.53 15.43; O151 7.76 3.04 15.56; Al155 9.11 4.16 16.01; O170 9.00 4.07 17.82; H177 9.37 3.29 18.26; Cl183 10.39 6.39 18.40; H184 9.51 4.96 18.21", "the saddle": "O136 8.76 5.70 15.41; O141 10.60 3.53 15.43; O151 7.75 3.07 15.52; Al155 9.13 4.15 16.07; O170 8.96 3.54 17.81; H177 9.30 2.65 17.99; Cl183 10.29 5.92 18.28; H184 9.49 4.26 18.33", "the path's end": "O136 8.78 5.65 15.35; O141 10.60 3.53 15.41; O151 7.76 3.10 15.53; Al155 9.19 4.15 16.24; O170 9.08 2.73 17.67; H177 9.36 1.78 17.57; Cl183 9.79 5.39 18.05; H184 9.49 3.07 18.48"}, "notes_on_the_results": {"doubts": ["At the path's start Cl183–H184 parted already. No saddle was located for that, and one may lie higher.", "One of the potential's lowest adsorbed complexes reacted as DFT relaxed it, by this step or another, so there may be a way with no barrier."]}, "run_times": ["search for the step's paths with the learned potential PET-MAD and D3(BJ) (184 atoms): 6,175 s on 16 vCPUs (AMD EPYC).", "starts for a second search with the learned potential PET-MAD and D3(BJ) (184 atoms): 392 s on 8 vCPUs (Intel Xeon).", "searches for saddles and their ends with a learned potential, and not DFT (184 atoms): 67 s on one shared H100.", "single points on a second search's paths with the learned potential PET-MAD and D3(BJ) (184 atoms): 113 s on 4 vCPUs (Intel Xeon).", "r²SCAN+rVV10 relaxation in VASP, with the learned potential PET-MAD choosing the steps, 7 runs (181 to 184 atoms): 576 to 1,544 s each on 32 vCPUs (AMD EPYC, Intel Xeon).", "r²SCAN+rVV10 single point in VASP, after a rough start in RPBE, 15 runs (181 to 184 atoms): 319 to 1,376 s each on 32 vCPUs (AMD EPYC, Intel Xeon).", "r²SCAN+rVV10 relaxation of a molecule in VASP, with the learned potential PET-MAD choosing the steps, 2 runs (2 to 3 atoms): 57 to 106 s each on 8 vCPUs (AMD EPYC).", "r²SCAN+rVV10 single point of a molecule in VASP, after a rough start in RPBE, 4 runs (2 to 3 atoms): 35 to 99 s each on 8 vCPUs (AMD EPYC, Intel Xeon).", "r²SCAN+rVV10 search for saddles and their ends in VASP, with the learned potential PET-MAD choosing the steps (184 atoms): 10,813 s on 32 vCPUs (AMD EPYC).", "search for the lowest product with the learned potential PET-MAD and D3(BJ) (184 atoms): 229 s on 16 vCPUs (AMD EPYC).", "first guesses at the step's saddles with the learned potential PET-MAD and D3(BJ) (184 atoms): 650 s on 16 vCPUs (AMD EPYC).", "relaxations with a learned potential, and not DFT (181 atoms): 26 s on one shared H100.", "checks of the proposed structures with the learned potential PET-MAD and D3(BJ) (184 atoms): 55 s on 8 vCPUs (AMD EPYC).", "relaxations with the learned potential PET-MAD and D3(BJ) (181 atoms): 71 s on 8 vCPUs (AMD EPYC).", "rev-vdW-DF2 single point of a molecule in VASP, after a rough start in RPBE, 2 runs (2 to 3 atoms): 35 to 48 s each on 8 vCPUs (AMD EPYC, Intel Xeon).", "RPBE single point of a molecule in VASP, after a rough start in RPBE, 2 runs (2 to 3 atoms): 15 to 26 s each on 8 vCPUs (AMD EPYC, Intel Xeon).", "HSE06-D3(BJ) single point of a molecule in VASP, after a rough start in RPBE, 2 runs (2 to 3 atoms): 21 to 37 s each on 8 vCPUs (AMD EPYC, Intel Xeon).", "rev-vdW-DF2 single point in VASP, after a rough start in RPBE, 5 runs (181 to 184 atoms): 281 to 774 s each on 16 vCPUs (AMD EPYC, Intel Xeon).", "RPBE single point in VASP, after a rough start in RPBE, 5 runs (181 to 184 atoms): 286 to 326 s each on 16 vCPUs (AMD EPYC).", "HSE06-D3(BJ) single point in VASP, after a rough start in RPBE, 5 runs (181 to 184 atoms): 826 to 1,325 s each on 32 vCPUs (AMD EPYC).", "r²SCAN+rVV10 force constants by finite differences in VASP, 5 runs (181 to 184 atoms): 4,202 to 11,601 s each on 32 vCPUs (AMD EPYC, Intel Xeon).", "r²SCAN+rVV10 force constants by finite differences in VASP, 2 runs (2 to 3 atoms): 359 to 398 s each on 8 vCPUs (AMD EPYC, Intel Xeon)."]}